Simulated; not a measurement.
{"formula": "C8H8Cl2CoN4", "space_group": "I4_122", "property": "lattice thermal conductivity", "of": {"temperature_K": 300}, "method": {"name": "the phonons' Boltzmann equation with three-phonon, four-phonon and isotope scattering but none by spins, and wave-like tunnelling between branches, on forces from r²SCAN+rVV10", "program": "The DFT code, phono3py 4.13 and FourPhonon 1.3, with our own scripts for the force constants", "known_error": "In our tests near 300 K, some in PBEsol, crystals that were too anharmonic for this method or had imaginary modes came out at 0.3 to 4 times the measured value."}, "notes": ["The forces are those of the antiferromagnetic state that was calculated, at 0 K. Heat that the spins carry is left out, and so is their scattering of phonons. That scattering would lower the lattice's part, above all where the spins are disordered. In our test at 300 K, MnF₂, MnO and MnTe, and NiO and Fe₂O₃ with a U, came out at 0.7 to 1.4 times their measured conductivities, but Cr₂O₃ at 3.4 times.", "An element's sites are numbered in the order in which the structure lists them.", "Wavevectors q are in the reciprocal axes of the conventional cell.", "The remaining notes are on the crystal's structure and ground state.", "Without a U, the gap in r²SCAN+rVV10 of a compound with moments on an open d shell can be several times too narrow.", "r²SCAN+rVV10 can choose the wrong magnetic order, or give one to a crystal that really has none."], "caution": "Some of these results are doubtful; see the notes after them.", "structure": {"cell": {"a": 7.295, "c": 19.669}, "sites": [["Co", "4a", 0, 0, 0], ["C", "8f", 0.0616, 0.25, 0.125], ["C", "8f", 0.4284, 0.25, 0.125], ["C", "16g", 0.1646, 0.1704, 0.3242], ["N", "16g", 0.146, 0.1598, 0.075], ["H", "8f", 0.5764, 0.25, 0.125], ["H", "8f", 0.9134, 0.25, 0.125], ["H", "16g", 0.0971, 0.1044, 0.2818], ["Cl", "8e", 0.233, 0.767, 0]], "relaxed_in": "r²SCAN+rVV10", "starting_structure": "a measured one from the Crystallography Open Database"}, "values": {"conductivity_W_per_m_K": null}, "ground_state": {"method": "r²SCAN+rVV10", "program": "dft", "energy_above_hull_meV_per_atom": 223, "magnetic_order": "antiferromagnetic"}, "notes_on_the_results": {"notes": ["The conductivity isn't settled, since the calculation gives its phonons a mean width of 16.7% of their frequencies, counting none as over 100%, which is too wide for the method, whose limit is 8%. That width may be the method's error, since the crystal has stiff bonds, with phonons up to 3226 cm⁻¹, and where such bonds swing, as in a molecular ion, this method can overstate four-phonon scattering. Without four-phonon scattering, whose calculated rates are unsure once they are so high, the mean width would be 3.1%. The fitted force constants give no imaginary phonon.", "The solution itself came to 0.74 W/(m K), as a mean over directions. That and the figures below may be far off, and count as no values. In our tests, crystals that were too anharmonic mostly came out at 0.4 to 0.9 times their measured conductivities, but CuI at 4 times. The force constants were fitted to the forces in 36 randomly displaced supercells, with Born charges found by perturbation theory with PBEsol+U, on the crystal as relaxed in that, with a U of 3.32 eV on Co.", "By direction, the solution came to 0.73 W/(m K) in the plane of a and b, and 0.75 along c.", "The heat capacity is 1.54 MJ/(m³ K). In displacements as large as classical thermal motion's, the cubic forces are 12% of the harmonic ones. The strongest bonds set that figure, which says little of a loosely held atom. Over all the modes, most of which carry little heat, the phonons' widths are on average 16.7% of their frequencies, and would be 3.1% without four-phonon scattering. Four-phonon collisions make 53% of the scattering of those that carry the heat.", "Half of the heat is carried by phonons below 34 cm⁻¹, and nine tenths below 173, in a spectrum that reaches 3226 and whose widest gap runs from 1623 to 3201. Half is carried by free paths of over 3.8 nm, in modes that hold 0.57% of the heat capacity. Half is carried by phonons that are faster than 2.2 km/s, and half by those that live longer than 1.7 ps. These medians follow whichever modes still carry the heat, so more scattering can raise them.", "By frequency, in steps of 25 cm⁻¹ from zero, the shares of the heat are 21, 46, 9, 4, 4, 3, 3, 3, 1 and 2%, with 4% above 250. By branch, counted from the lowest at each wavevector, the first 6 carry 27, 20, 21, 3, 3 and 1%, and the other 132 together 26%.", "These are the 8 modes with the largest shares of the heat on this mesh of 150 wavevectors, each with its number of equivalent wavevectors, its frequency, speed and lifetime, and their joint share: branch 3 at q = (1/5, 0, 0), ×4, 34 cm⁻¹, 3.3 km/s, 2.6 ps, 8.6%; branch 2 at q = (1/5, 0, 0), ×4, 27 cm⁻¹, 2.6 km/s, 4.2 ps, 8.4%; branch 1 at q = (0, 0, 1/3), ×2, 15 cm⁻¹, 3.1 km/s, 9.9 ps, 7.2%; branch 1 at q = (1/5, 0, 1/3), ×8, 23 cm⁻¹, 2.2 km/s, 2.9 ps, 6.5%; branch 3 at q = (1/5, 0, 1/3), ×8, 48 cm⁻¹, 3.5 km/s, 1.1 ps, 6.1%; branch 2 at q = (1/5, 0, 1/3), ×8, 26 cm⁻¹, 1.9 km/s, 3.4 ps, 5.8%; branch 1 at q = (1/5, 0, 0), ×4, 20 cm⁻¹, 2.2 km/s, 2.9 ps, 4.3%; branch 3 at q = (0, 0, 1/3), ×2, 32 cm⁻¹, 5.5 km/s, 1.6 ps, 3.7%. The modes nearest Γ also stand for the longer waves that the mesh misses, so their shares, and those of the lowest frequencies, depend on the mesh. The four-phonon rates are sampled at random, so the lifetime and share of a mode that is scattered mostly that way can be far off.", "It would be 43% higher without four-phonon scattering, the same with one isotope of each element, and the same by relaxation times. Tunnelling between modes gives 79% of it, or 0.58 W/(m K), which is left out of the shares of the heat above. Our own correction for the longest sound waves, which phono3py's mesh samples poorly, gives 4% of the conductivity. In grains of 100 nm, whose walls scatter every phonon, it is 0.73 W/(m K), or 99% as much. That includes 0.58 W/(m K) of tunnelling, which was calculated again with the walls' scattering added to the modes' widths. Of the heat in those grains, tunnelling aside, half is carried below 34 cm⁻¹ and nine tenths below 178, and the lowest three branches carry 65%. Tunnelling isn't calculated again for the mean values without four-phonon scattering and with one isotope of each element, but is held at 0.58 W/(m K).", "By the fitted force constants, the lowest optical mode at Γ is 51 cm⁻¹, with 64% of its kinetic energy on C (33% on C2 and 25% on C3), 14% on H and 12% on Cl; and the lowest mode of the waves that double the cell, at q = (1/2, 1/2, 0), is 34 cm⁻¹, with 57% of its kinetic energy on C (31% on C3 and 21% on C2), 18% on Cl and 16% on N. Under 40 cm⁻¹ the fit can be off by tens of cm⁻¹, and can hide a weak instability. A mode can be low because its atoms are heavy, so these shares needn't show which atom is held most loosely.", "At 300 K its phonons are strongly damped. Heat then also shifts their frequencies, which is left out, and can change the value by a third or more. The widths and the four-phonon share may be too high, and the conductivity too low, since the crystal has stiff bonds, with phonons up to 3226 cm⁻¹, and where such bonds swing, as in a molecular ion, this method can overstate four-phonon scattering. Hydrogen's zero-point motion is large, and its effect on the force constants is left out. In our test, r²SCAN gave LiH 1.5 times its measured conductivity, and NaH 3 times a pressed pellet's.", "In its harmonic spectrum, by frozen waves, a mode at Γ or on the zone's boundary is too soft, beside the calculation's noise, to be sure of its frequency or that it's real."]}, "run_times": {"this_property": ["Drawing of randomly displaced supercells: 4 s on 4 vCPUs (AMD EPYC).", "r²SCAN+rVV10 single point, 40 runs (spin-polarised): from 39 s (138 atoms, 4 k-points) to 3.6 min (230 atoms, 8 k-points) on 16 vCPUs (AMD EPYC), summing to 62 min.", "PBEsol+U single point, 3 runs (46 atoms, spin-polarised): from 10 s (32 k-points) to 31 s (75 k-points) on 16 vCPUs (AMD EPYC), summing to 58 s.", "PBEsol+U search for the lowest filling of the orbitals (46 atoms, 9 k-points, spin-polarised, light settings): 71 s on 4 vCPUs (AMD EPYC).", "PBEsol+U relaxation (46 atoms, 32 k-points, spin-polarised, 10 steps): 50 s on 16 vCPUs (AMD EPYC).", "PBEsol+U single point with band energies, 3 runs (46 atoms, 75 k-points, spin-polarised): from 27 s (bands at 25 k-points) to 62 s (bands at 58 k-points) on 16 vCPUs (AMD EPYC), summing to 2.4 min.", "PBEsol+U DFPT permittivity and Born charges with their ground state (46 atoms, 32 k-points, 32-point k-mesh for the field's response in a reduced basis, spin-polarised): 6.3 min on 16 vCPUs (AMD EPYC).", "phono3py and FourPhonon, phonon Boltzmann transport with three-phonon scattering and randomly sampled four-phonon processes, after a fit of force constants to given forces (46 atoms, 150 three-phonon q-points): 14 min on 16 vCPUs (AMD EPYC).", "Together these used 23 vCPU-hours."]}}